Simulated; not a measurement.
{"formula": "AgTaS3", "space_group": "Cmcm", "property": "orbital make-up of the electronic states", "method": {"name": "r²SCAN, with Löwdin's projections of the states", "program": "our DFT code", "known_error": "In our tests on 61 crystals, our DFT code and VASP agreed within 0.05 eV on a centre and 1 point on a share nine times in ten, but another choice of orbitals often changes a share by 10 to 60% of itself, and typically moves a centre by 0.1 eV, or by 0.3 for an early metal's d and 0.7 for a metal's p."}, "notes": ["Our DFT code projects the states on free atoms' orbitals, made orthogonal by Löwdin's method, and our own script averages over energy, so counts and shares are approximate.", "A shell's centre is the mean energy of the middle 80% of its filled states, over all its element's atoms, and its marks are the means around their 10% and 90% points. Its count includes its share of the bonds, so a formally empty shell has one too.", "Energies are from the Fermi level, and states are counted down to −12 eV, or −17 for Ta 5d and S 3p. A shell may have gaps between its marks, so its centre is a mean and needn't be a level. Weight in a distant band can pull a mark far out, and the centre too.", "Densities of states are of both spins, and are converged to about 5%, except beside narrow peaks and in dips. Those at the Fermi level are averaged over about 0.1 eV, so beside a steep edge they take in its tail.", "The rest of the states lies in shells that aren't named, such as most elements' outer s, or in no orbital, as between the atoms. Most metals' empty p shells aren't projected on, so their neighbours' counts and shares take in part of that weight.", "These states are calculated without spin–orbit coupling, which would split Ta 5d.", "The remaining notes are on the crystal's structure and ground state.", "A real form can lie above another if it is made at high pressure or temperature. DFT can also misrank two forms, as r²SCAN puts rutile above anatase, and hcp Co above bcc.", "r²SCAN puts Cu's and Ag's filled d levels too high, so such a compound's gap is typically 0.6 to 1.1 eV too narrow, and can close."], "caution": "The crystal's structure or ground state is in some doubt; see the notes after the results.", "values": {"filled_shells": {"Ag 4d": {"electrons_per_atom": 9.8, "centre_eV": -3.86, "lower_mark_eV": -5.2, "upper_mark_eV": -2.4}, "Ta 5d": {"electrons_per_atom": 3.6, "centre_eV": null, "lower_mark_eV": null, "upper_mark_eV": -1.5}, "S 3p": {"electrons_per_atom": 4.5, "centre_eV": -3.9, "lower_mark_eV": -6.5, "upper_mark_eV": -1.4}}, "states_at_the_fermi_level_per_eV_per_atom": 0.012, "mean_states_per_eV_per_atom_in_ranges_from_the_fermi_level": {"−1.5 to 0 eV": 0.34, "−0.3 to 0 eV": 0.022, "0 to 0.3 eV": 0.02, "0 to 1.5 eV": 0.2}, "shares_at_the_fermi_level_percent": {"S 3p": 44, "Ta 5d": 35, "Ag 4d": 9, "the rest": 12}, "states_at_the_fermi_level_per_eV_per_atom_of_its_element": {"Ag 4d": 0.006, "Ta 5d": 0.021, "S 3p": 0.009}}, "structure": {"cell": {"a": 3.387, "b": 14.137, "c": 7.781}, "sites": [["Ag", "4a", 0, 0, 0], ["Ta", "4c", 0, 0.2627, 0.25], ["S", "4c", 0, 0.8962, 0.25], ["S", "8f", 0, 0.3266, 0.5707]], "relaxed_in": "r²SCAN", "starting_structure": "a calculated one from the Materials Project"}, "ground_state": {"method": "r²SCAN", "program": "our DFT code", "energy_above_hull_meV_per_atom": 11, "magnetic_order": "none"}, "notes_on_the_results": {"notes": ["Part of Ta 5d lies far down, among the s bands, which pull its lower mark down to −11.2 eV, and can pull its centre too, which comes out at −4.35 eV, so neither is given as a value.", "Within 1.5 eV of the Fermi level the density of states, per eV and atom and averaged over about 0.1 eV, is highest (0.77) at the lower end of that range. Within 1.5 eV of the Fermi level it is lowest (0.010) at +0.05 eV.", "The remaining notes are on the crystal's structure and ground state.", "The crystal's relaxation began in space group Cmc2_1 with 10 atoms in the primitive cell, and ended within 0.03 Å of the higher symmetry of space group Cmcm.", "The crystal lies 11 meV per atom above another structure of this formula, one from our own calculations in space group P-1."]}, "run_times": {"this_property": ["Our DFT code, r²SCAN single point with density of states (10 atoms, 605 k-points, 3,600-point k-mesh for the density of states): 41 s on 16 vCPUs (AMD EPYC)."]}}